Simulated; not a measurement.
{"material": "amorphous La₀.₉Hf₀.₁O₁.₅₅ on SiGe", "family": "amorphous insulators on silicon, germanium and other cubic channels", "design": {"channel": "SiGe", "host": "La", "guest": "Hf", "share": 0.1, "nitrogen": 0}, "what": "one periodic stack of amorphous La₀.₉Hf₀.₁O₁.₅₅ and SiGe(001), with two interfaces", "formula": "Hf4La36Ge44O78Si44", "method": "A stack is periodic, with two abrupt interfaces on SiGe(001), and has no native oxide, interlayer, hydrogen or fixed charge. The insulator has just enough extra anions to take the electrons of the faces' cut bonds. The channel is an unstrained, ordered cell of eight atoms, and not a random alloy. The insulator was melted and quenched between the faces by the learned potential PET-MAD, with every mass set to 25 u, under restraints that keep the channel whole, its back bonds free of anions, the anions apart and the film unpolarised. Then r²SCAN relaxed it for up to about eight steps at one k-point, with the channel's inner planes held, and lined up the two sides by the potentials at their atoms. The insulator's edges are medians over 6 cells of the glass alone, which PET-MAD quenched and r²SCAN relaxed. They are from PBE0 with 1/ε∞ of exact exchange, in one snapshot of PET-MAD's zero-point and 300 K vibrations. The channel's edges are HSE06's at r²SCAN's lattice, with the valence edge raised as spin–orbit coupling raises r²SCAN's. The code is our DFT code, but for the channel's lattice and spin–orbit shift and the glass's ε∞, which are VASP's.", "check_against_measurements": {"summary": "This method failed its check, against internal photoemission from one group on 12 channels and photoemission from seven groups on silicon. Between channels, a change in the insulator's conduction edge over the channel's valence edge was 0.68 eV off (root mean square), where 0.5 was allowed and predicting no change gives 0.70. A change of insulator was 0.69 eV off for electrons, against 0.64, and 0.87 for holes, against 0.92. Without silica, both were about twice as far off as predicting no change. Against internal photoemission, the conduction edges of insulators other than silica lay 0.5 eV too low on silicon, on average, and 0.5 eV too high on germanium. Barriers for holes were 0.7 eV too high on average, and Al₂O₃'s and HfO₂'s on silicon 0.9 to 2.3 eV too high. Nine of the alloy channels weren't compared, SiGe among them. The channel's gap, which the barrier for electrons subtracts, is unchecked, as are the density, the permittivity and the bonds.", "properties": {}}, "caveats": ["The potential feels no long-range field, and it sets where the ions near the interface end up, and so the interface's dipole. Melting eight pairs again in r²SCAN moved their mean barriers by up to 0.7 eV, and the standard errors leave that out.", "A stack has a gap if r²SCAN gives it over 0.3 eV at its one k-point. The others are averaged in, and the mean is unsound if they are the majority.", "By our own rule, a cell is partly crystallised if its cations' strongest Bragg peak is over half a perfect crystal's. Glassy ones have 0.15 to 0.4 of it, and some lie between.", "The hybrid's gaps of these glasses can miss those of real films by about 2 eV either way. Silica's is 9.9 eV against a measured 8.9 (Afanas'ev and Stesmans, 2000)."], "this_stack": {"electron_barrier_ev": 2.873, "hole_barrier_ev": 1.403, "r2scan_gap_at_one_k_point_ev": 0.382}, "mean_of_all_stacks": {"electron_barrier_ev": 2.165, "hole_barrier_ev": 2.112, "percent_with_a_gap": 80.0}, "partly_crystallised": false, "strongest_bragg_peak_of_the_cations": 0.457, "mean_atom_of_the_channel_faces": {"bonds_to_insulator_anions": 1.938, "bonds_to_insulator_cations": 0.0, "bonds_along_the_face": 0.0, "share_with_under_four_bonds": 0.062}, "largest_force_left_ev_angstrom": 0.235, "quench_ps": 14.1, "structure_from_learned_potential": {"lattice_angstrom": [[11.106, 0.0, 0.0], [0.0, 11.106, 0.0], [0.0, 0.0, 31.194]], "sites_fractional": [["Si", 0.9957, 0.9728, 0.4441], ["Ge", 0.2719, 0.275, 0.4419], ["Si", 0.0339, 0.5226, 0.4483], ["Ge", 0.2443, 0.7469, 0.4521], ["Si", 0.5203, 0.0121, 0.4467], ["Ge", 0.7339, 0.2291, 0.4388], ["Si", 0.4882, 0.4846, 0.4471], ["Ge", 0.7762, 0.7649, 0.4441], ["Si", 0.1261, 0.3845, 0.3997], ["Ge", 0.3846, 0.1223, 0.4009], ["Si", 0.1289, 0.8647, 0.3998], ["Ge", 0.3805, 0.631, 0.4039], ["Si", 0.6191, 0.3774, 0.3992], ["Ge", 0.8887, 0.118, 0.4], ["Si", 0.6258, 0.8755, 0.4015], ["Ge", 0.8918, 0.623, 0.4011], ["Si", 0.0062, 0.2524, 0.3568], ["Ge", 0.2477, 0.001, 0.3573], ["Si", 0.0048, 0.7493, 0.3548], ["Ge", 0.2533, 0.5072, 0.3563], ["Si", 0.5025, 0.25, 0.3553], ["Ge", 0.7492, 0.0007, 0.3561], ["Si", 0.5051, 0.7498, 0.3575], ["Ge", 0.751, 0.5033, 0.3575], ["Si", 0.1223, 0.125, 0.3115], ["Ge", 0.3778, 0.375, 0.3115], ["Si", 0.1223, 0.625, 0.3115], ["Ge", 0.3778, 0.875, 0.3115], ["Si", 0.6223, 0.125, 0.3115], ["Ge", 0.8778, 0.375, 0.3115], ["Si", 0.6223, 0.625, 0.3115], ["Ge", 0.8778, 0.875, 0.3115], ["Si", 0.0027, 0.0, 0.267], ["Ge", 0.2472, 0.25, 0.267], ["Si", 0.0027, 0.5, 0.267], ["Ge", 0.2472, 0.75, 0.267], ["Si", 0.5027, 0.0, 0.267], ["Ge", 0.7472, 0.25, 0.267], ["Si", 0.5027, 0.5, 0.267], ["Ge", 0.7472, 0.75, 0.267], ["Si", 0.1223, 0.375, 0.2225], ["Ge", 0.3778, 0.125, 0.2225], ["Si", 0.1223, 0.875, 0.2225], ["Ge", 0.3778, 0.625, 0.2225], ["Si", 0.6223, 0.375, 0.2225], ["Ge", 0.8778, 0.125, 0.2225], ["Si", 0.6223, 0.875, 0.2225], ["Ge", 0.8778, 0.625, 0.2225], ["Si", 0.0027, 0.25, 0.178], ["Ge", 0.2472, 0.0, 0.178], ["Si", 0.0027, 0.75, 0.178], ["Ge", 0.2472, 0.5, 0.178], ["Si", 0.5027, 0.25, 0.178], ["Ge", 0.7472, 0.0, 0.178], ["Si", 0.5027, 0.75, 0.178], ["Ge", 0.7472, 0.5, 0.178], ["Si", 0.1223, 0.125, 0.1335], ["Ge", 0.3778, 0.375, 0.1335], ["Si", 0.1223, 0.625, 0.1335], ["Ge", 0.3778, 0.875, 0.1335], ["Si", 0.6223, 0.125, 0.1335], ["Ge", 0.8778, 0.375, 0.1335], ["Si", 0.6223, 0.625, 0.1335], ["Ge", 0.8778, 0.875, 0.1335], ["Si", 0.0069, 0.0003, 0.0874], ["Ge", 0.2476, 0.2489, 0.0863], ["Si", 0.0026, 0.5031, 0.0876], ["Ge", 0.2463, 0.7534, 0.0887], ["Si", 0.4999, 0.0053, 0.0885], ["Ge", 0.7501, 0.2497, 0.0899], ["Si", 0.5031, 0.5041, 0.0885], ["Ge", 0.747, 0.7504, 0.0865], ["Si", 0.1218, 0.3777, 0.0423], ["Ge", 0.3842, 0.1306, 0.0399], ["Si", 0.1301, 0.8807, 0.0409], ["Ge", 0.3877, 0.6406, 0.0449], ["Si", 0.6284, 0.3792, 0.0464], ["Ge", 0.8895, 0.1356, 0.045], ["Si", 0.6189, 0.8823, 0.0442], ["Ge", 0.8866, 0.6341, 0.0405], ["Si", 0.9871, 0.2723, 0.9958], ["Ge", 0.2744, 0.9873, 0.9922], ["Si", 0.0312, 0.7423, 0.9953], ["Ge", 0.2457, 0.5239, 0.0036], ["Si", 0.5303, 0.2477, 0.9998], ["Ge", 0.7423, 0.024, 0.0043], ["Si", 0.4877, 0.7806, 0.9967], ["Ge", 0.7686, 0.4853, 0.9997], ["O", 0.6096, 0.5373, 0.6778], ["La", 0.0008, 0.5326, 0.6124], ["La", 0.2688, 0.0484, 0.5323], ["La", 0.19, 0.6442, 0.9057], ["O", 0.906, 0.1706, 0.7651], ["O", 0.725, 0.8996, 0.5582], ["O", 0.93, 0.3802, 0.8266], ["O", 0.5304, 0.8451, 0.6126], ["O", 0.2257, 0.2401, 0.4944], ["O", 0.1601, 0.2202, 0.8573], ["La", 0.6703, 0.1304, 0.5424], ["La", 0.4142, 0.6818, 0.8106], ["La", 0.9917, 0.7554, 0.8256], ["O", 0.4858, 0.8708, 0.8127], ["O", 0.1962, 0.4838, 0.5742], ["O", 0.0382, 0.2173, 0.9518], ["O", 0.3837, 0.3364, 0.623], ["O", 0.9452, 0.9452, 0.6169], ["O", 0.3755, 0.7021, 0.8859], ["Hf", 0.9835, 0.0195, 0.7342], ["O", 0.8631, 0.8696, 0.8696], ["O", 0.9261, 0.6085, 0.7738], ["O", 0.8586, 0.1433, 0.87], ["O", 0.3602, 0.3944, 0.8673], ["O", 0.3057, 0.0597, 0.6764], ["La", 0.9275, 0.1689, 0.6234], ["O", 0.0617, 0.0252, 0.4859], ["O", 0.1394, 0.4119, 0.6584], ["O", 0.7335, 0.3607, 0.7666], ["O", 0.1259, 0.4015, 0.7504], ["O", 0.6246, 0.1141, 0.4587], ["La", 0.7065, 0.1682, 0.7199], ["O", 0.4108, 0.5967, 0.5952], ["O", 0.6315, 0.1429, 0.9857], ["O", 0.3897, 0.255, 0.7531], ["La", 0.7579, 0.7526, 0.9176], ["O", 0.8388, 0.3119, 0.673], ["O", 0.7058, 0.7305, 0.7822], ["La", 0.9248, 0.4204, 0.7309], ["O", 0.5442, 0.5268, 0.492], ["O", 0.1203, 0.9324, 0.8548], ["O", 0.4572, 0.9601, 0.4884], ["O", 0.715, 0.5905, 0.5801], ["O", 0.1044, 0.4582, 0.8968], ["O", 0.9937, 0.7932, 0.9486], ["La", 0.4907, 0.7099, 0.6681], ["La", 0.4702, 0.1384, 0.639], ["Hf", 0.1779, 0.075, 0.8228], ["O", 0.2342, 0.0361, 0.9402], ["O", 0.6151, 0.345, 0.5574], ["Hf", 0.2911, 0.4883, 0.632], ["O", 0.1343, 0.6198, 0.4638], ["O", 0.7814, 0.2757, 0.4895], ["O", 0.6904, 0.1332, 0.6166], ["O", 0.5609, 0.7106, 0.9603], ["O", 0.9676, 0.4546, 0.4864], ["O", 0.0603, 0.8551, 0.7085], ["La", 0.1445, 0.9347, 0.6439], ["O", 0.7977, 0.9898, 0.9525], ["La", 0.0089, 0.2482, 0.5228], ["O", 0.678, 0.7787, 0.6834], ["La", 0.731, 0.5483, 0.8153], ["La", 0.8427, 0.748, 0.7227], ["O", 0.3487, 0.0619, 0.819], ["La", 0.3948, 0.9815, 0.744], ["O", 0.0576, 0.114, 0.6809], ["O", 0.8972, 0.3692, 0.5771], ["O", 0.742, 0.6989, 0.4931], ["O", 0.9086, 0.9003, 0.7774], ["O", 0.3046, 0.4988, 0.9511], ["O", 0.8745, 0.1071, 0.5485], ["La", 0.4819, 0.2661, 0.8237], ["La", 0.506, 0.4265, 0.7268], ["O", 0.388, 0.8727, 0.9746], ["La", 0.2215, 0.6879, 0.557], ["La", 0.5899, 0.7373, 0.5533], ["La", 0.279, 0.2783, 0.92], ["O", 0.3478, 0.5352, 0.6929], ["O", 0.6176, 0.9447, 0.8881], ["La", 0.511, 0.5341, 0.9159], ["O", 0.3885, 0.3804, 0.4605], ["O", 0.662, 0.1294, 0.8011], ["La", 0.7189, 0.9276, 0.6372], ["O", 0.461, 0.152, 0.8888], ["O", 0.0196, 0.6951, 0.564], ["La", 0.7, 0.9137, 0.8171], ["O", 0.5553, 0.027, 0.7003], ["O", 0.1518, 0.0766, 0.7604], ["O", 0.1172, 0.147, 0.5748], ["O", 0.8799, 0.3688, 0.9815], ["La", 0.4152, 0.9398, 0.8829], ["O", 0.2161, 0.89, 0.5736], ["O", 0.8868, 0.8821, 0.4609], ["La", 0.7611, 0.4806, 0.5207], ["La", 0.6637, 0.1429, 0.9075], ["La", 0.1495, 0.4197, 0.8233], ["La", 0.21, 0.2484, 0.7063], ["La", 0.4111, 0.3605, 0.5475], ["O", 0.5768, 0.2831, 0.6783], ["La", 0.9865, 0.0113, 0.9118], ["O", 0.35, 0.7761, 0.7325], ["O", 0.488, 0.3163, 0.9571], ["O", 0.9547, 0.5911, 0.6839], ["La", 0.9297, 0.8911, 0.5469], ["O", 0.1862, 0.6349, 0.8275], ["O", 0.8849, 0.6159, 0.8734], ["Hf", 0.8105, 0.2418, 0.8165], ["O", 0.1315, 0.6355, 0.9845], ["O", 0.5156, 0.5029, 0.7968], ["O", 0.4381, 0.1544, 0.5594], ["O", 0.7311, 0.524, 0.9461], ["La", 0.9032, 0.4232, 0.901], ["O", 0.6884, 0.3299, 0.8605], ["O", 0.8334, 0.0117, 0.6976], ["La", 0.1643, 0.6495, 0.7111], ["O", 0.6261, 0.6477, 0.8711], ["O", 0.1919, 0.6713, 0.64], ["La", 0.6858, 0.4062, 0.6289]]}, "structure_after_r2scan": {"lattice_angstrom": [[11.106, 0.0, 0.0], [0.0, 11.106, 0.0], [0.0, 0.0, 31.194]], "sites_fractional": [["Si", 0.9908, 0.974, 0.4446], ["Ge", 0.2658, 0.2767, 0.4472], ["Si", 0.0242, 0.5194, 0.4501], ["Ge", 0.2375, 0.7418, 0.456], ["Si", 0.5171, 0.0056, 0.4484], ["Ge", 0.7272, 0.2264, 0.4414], ["Si", 0.479, 0.4867, 0.449], ["Ge", 0.7737, 0.7632, 0.4445], ["Si", 0.1227, 0.3819, 0.401], ["Ge", 0.3773, 0.1217, 0.4035], ["Si", 0.1274, 0.863, 0.4008], ["Ge", 0.3732, 0.6305, 0.4036], ["Si", 0.6141, 0.3765, 0.4011], ["Ge", 0.8836, 0.1201, 0.4005], ["Si", 0.6228, 0.8723, 0.401], ["Ge", 0.8877, 0.6213, 0.4004], ["Si", 0.0041, 0.2514, 0.3573], ["Ge", 0.2456, 0.9991, 0.358], ["Si", 0.0038, 0.7493, 0.3556], ["Ge", 0.2502, 0.5039, 0.3572], ["Si", 0.4988, 0.2476, 0.3571], ["Ge", 0.7473, 0.9992, 0.3568], ["Si", 0.5015, 0.7472, 0.3575], ["Ge", 0.7472, 0.4996, 0.3579], ["Si", 0.1223, 0.125, 0.3115], ["Ge", 0.3778, 0.375, 0.3115], ["Si", 0.1223, 0.625, 0.3115], ["Ge", 0.3778, 0.875, 0.3115], ["Si", 0.6223, 0.125, 0.3115], ["Ge", 0.8778, 0.375, 0.3115], ["Si", 0.6223, 0.625, 0.3115], ["Ge", 0.8778, 0.875, 0.3115], ["Si", 0.0027, 0.0, 0.267], ["Ge", 0.2472, 0.25, 0.267], ["Si", 0.0027, 0.5, 0.267], ["Ge", 0.2472, 0.75, 0.267], ["Si", 0.5027, 0.0, 0.267], ["Ge", 0.7472, 0.25, 0.267], ["Si", 0.5027, 0.5, 0.267], ["Ge", 0.7472, 0.75, 0.267], ["Si", 0.1223, 0.375, 0.2225], ["Ge", 0.3778, 0.125, 0.2225], ["Si", 0.1223, 0.875, 0.2225], ["Ge", 0.3778, 0.625, 0.2225], ["Si", 0.6223, 0.375, 0.2225], ["Ge", 0.8778, 0.125, 0.2225], ["Si", 0.6223, 0.875, 0.2225], ["Ge", 0.8778, 0.625, 0.2225], ["Si", 0.0027, 0.25, 0.178], ["Ge", 0.2472, 0.0, 0.178], ["Si", 0.0027, 0.75, 0.178], ["Ge", 0.2472, 0.5, 0.178], ["Si", 0.5027, 0.25, 0.178], ["Ge", 0.7472, 0.0, 0.178], ["Si", 0.5027, 0.75, 0.178], ["Ge", 0.7472, 0.5, 0.178], ["Si", 0.1223, 0.125, 0.1335], ["Ge", 0.3778, 0.375, 0.1335], ["Si", 0.1223, 0.625, 0.1335], ["Ge", 0.3778, 0.875, 0.1335], ["Si", 0.6223, 0.125, 0.1335], ["Ge", 0.8778, 0.375, 0.1335], ["Si", 0.6223, 0.625, 0.1335], ["Ge", 0.8778, 0.875, 0.1335], ["Si", 0.0049, 0.9998, 0.0885], ["Ge", 0.2471, 0.2481, 0.0874], ["Si", 1.0, 0.5027, 0.0885], ["Ge", 0.2453, 0.7522, 0.0895], ["Si", 0.4987, 0.0037, 0.089], ["Ge", 0.7485, 0.2492, 0.0907], ["Si", 0.5015, 0.5033, 0.0895], ["Ge", 0.7461, 0.75, 0.0875], ["Si", 0.1169, 0.3729, 0.0443], ["Ge", 0.3785, 0.1257, 0.041], ["Si", 0.124, 0.876, 0.0426], ["Ge", 0.3813, 0.6334, 0.0458], ["Si", 0.6217, 0.3743, 0.0477], ["Ge", 0.8825, 0.1291, 0.0462], ["Si", 0.6142, 0.8761, 0.045], ["Ge", 0.8795, 0.6293, 0.0415], ["Si", 0.9816, 0.2656, 0.9989], ["Ge", 0.2678, 0.9785, 0.9947], ["Si", 0.0238, 0.7371, 0.9977], ["Ge", 0.2361, 0.5178, 0.0054], ["Si", 0.5234, 0.2418, 0.0013], ["Ge", 0.7337, 0.0188, 0.0055], ["Si", 0.4814, 0.771, 0.9985], ["Ge", 0.7622, 0.477, 0.0019], ["O", 0.5671, 0.5179, 0.6765], ["La", 0.9492, 0.5389, 0.6112], ["La", 0.2457, 0.0377, 0.5356], ["La", 0.1637, 0.6209, 0.905], ["O", 0.8791, 0.1415, 0.7681], ["O", 0.6984, 0.8991, 0.5569], ["O", 0.9003, 0.3643, 0.8279], ["O", 0.5009, 0.8139, 0.6086], ["O", 0.216, 0.2433, 0.4989], ["O", 0.1347, 0.1933, 0.8588], ["La", 0.6476, 0.123, 0.545], ["La", 0.3831, 0.6566, 0.8101], ["La", 0.9658, 0.7314, 0.8244], ["O", 0.4656, 0.8438, 0.8133], ["O", 0.1367, 0.4643, 0.579], ["O", 0.0314, 0.2049, 0.9561], ["O", 0.3186, 0.3062, 0.6346], ["O", 0.9135, 0.927, 0.6175], ["O", 0.3499, 0.6828, 0.8874], ["Hf", 0.9551, 0.9965, 0.7352], ["O", 0.8432, 0.8552, 0.8711], ["O", 0.9417, 0.592, 0.7675], ["O", 0.8383, 0.138, 0.8743], ["O", 0.339, 0.3776, 0.8686], ["O", 0.2786, 0.0227, 0.6769], ["La", 0.8985, 0.1486, 0.6259], ["O", 0.0527, 0.0259, 0.4869], ["O", 0.0795, 0.4003, 0.6671], ["O", 0.7088, 0.3328, 0.7681], ["O", 0.1027, 0.3477, 0.7546], ["O", 0.6197, 0.1091, 0.4584], ["La", 0.6792, 0.151, 0.7201], ["O", 0.3622, 0.546, 0.5962], ["O", 0.6268, 0.14, 0.988], ["O", 0.3698, 0.2185, 0.7517], ["La", 0.7407, 0.7302, 0.9172], ["O", 0.8076, 0.286, 0.6748], ["O", 0.7063, 0.7018, 0.7872], ["La", 0.9141, 0.3998, 0.7261], ["O", 0.5363, 0.5439, 0.4911], ["O", 0.1022, 0.9109, 0.8569], ["O", 0.4633, 0.9496, 0.491], ["O", 0.6991, 0.5883, 0.5794], ["O", 0.0825, 0.4321, 0.8998], ["O", 0.9797, 0.7856, 0.9518], ["La", 0.4534, 0.6844, 0.6648], ["La", 0.4398, 0.119, 0.6417], ["Hf", 0.1546, 0.0508, 0.8227], ["O", 0.2234, 0.0234, 0.9436], ["O", 0.5842, 0.3398, 0.5599], ["Hf", 0.2296, 0.4637, 0.6374], ["O", 0.1267, 0.6141, 0.4661], ["O", 0.7688, 0.2704, 0.4924], ["O", 0.6654, 0.1126, 0.6184], ["O", 0.5487, 0.6958, 0.9623], ["O", 0.952, 0.4512, 0.4864], ["O", 0.028, 0.8303, 0.709], ["La", 0.1155, 0.908, 0.6443], ["O", 0.7825, 0.9791, 0.9542], ["La", 0.9921, 0.2509, 0.5284], ["O", 0.635, 0.7613, 0.6857], ["La", 0.7012, 0.5152, 0.8158], ["La", 0.8115, 0.7276, 0.7219], ["O", 0.325, 0.0378, 0.8203], ["La", 0.3704, 0.9598, 0.7453], ["O", 0.0296, 0.089, 0.6817], ["O", 0.8624, 0.3635, 0.5778], ["O", 0.7443, 0.7012, 0.494], ["O", 0.8837, 0.8795, 0.7786], ["O", 0.2864, 0.4829, 0.9535], ["O", 0.8555, 0.1025, 0.5503], ["La", 0.4569, 0.2445, 0.8238], ["La", 0.4628, 0.4027, 0.7244], ["O", 0.3824, 0.8659, 0.9784], ["La", 0.194, 0.6667, 0.5602], ["La", 0.5734, 0.7405, 0.5466], ["La", 0.256, 0.2575, 0.9199], ["O", 0.3029, 0.5159, 0.6957], ["O", 0.5956, 0.9225, 0.8899], ["La", 0.4871, 0.5127, 0.9154], ["O", 0.38, 0.385, 0.4644], ["O", 0.6367, 0.107, 0.8073], ["La", 0.6862, 0.9056, 0.6383], ["O", 0.4353, 0.1331, 0.8905], ["O", 0.9932, 0.6946, 0.563], ["La", 0.6776, 0.8914, 0.818], ["O", 0.5295, 0.0079, 0.7006], ["O", 0.1277, 0.044, 0.7606], ["O", 0.1004, 0.1345, 0.5762], ["O", 0.8762, 0.3636, 0.9859], ["La", 0.3938, 0.9161, 0.8826], ["O", 0.1932, 0.8725, 0.5737], ["O", 0.8823, 0.8813, 0.4589], ["La", 0.7392, 0.4739, 0.5223], ["La", 0.6385, 0.1228, 0.9069], ["La", 0.1192, 0.3967, 0.8237], ["La", 0.1855, 0.2171, 0.705], ["La", 0.3797, 0.3515, 0.5563], ["O", 0.5496, 0.2666, 0.6772], ["La", 0.9654, 0.9965, 0.9106], ["O", 0.3138, 0.7514, 0.7379], ["O", 0.4754, 0.3057, 0.9587], ["O", 0.8877, 0.5692, 0.6804], ["La", 0.9073, 0.8866, 0.5466], ["O", 0.1644, 0.6106, 0.8272], ["O", 0.8726, 0.5956, 0.8759], ["Hf", 0.7863, 0.2214, 0.8167], ["O", 0.1269, 0.6337, 0.9877], ["O", 0.4886, 0.4788, 0.7952], ["O", 0.4129, 0.1429, 0.564], ["O", 0.7193, 0.5082, 0.949], ["La", 0.8799, 0.3977, 0.9021], ["O", 0.66, 0.3146, 0.8618], ["O", 0.8035, 0.987, 0.6992], ["La", 0.134, 0.6436, 0.7181], ["O", 0.6073, 0.6209, 0.8728], ["O", 0.1562, 0.6569, 0.6421], ["La", 0.6648, 0.3936, 0.6311]]}, "definitions": "The barrier for holes is the channel's valence edge less the insulator's, and that for electrons is the insulator's conduction edge less the channel's. By our own rule, the glass's valence edge passes over one filled level for every 20 anions, which in oxides usually puts it 0.2 to 0.7 eV under the highest, and with nitrogen can put it further. Its conduction edge passes over up to as many empty levels that are spread over fewer than ten atoms.", "run_times": ["r²SCAN and HSE06 on the channel's crystal in our DFT code (8 atoms): 40 s on 16 vCPUs (AMD EPYC).", "melt, quench and vibrations of the glass with PET-MAD, 6 runs (92 atoms): 702 to 2,034 s each on 4 vCPUs (AMD EPYC, Intel Xeon).", "r²SCAN relaxation of the glass in our DFT code, 6 runs (92 atoms): 170 to 773 s each on 16 vCPUs (AMD EPYC, Intel Xeon).", "levels of the glass in our DFT code, once with HSE06 and twice with dielectric-dependent PBE0, 6 runs (92 atoms): 469 to 843 s each on 16 vCPUs (AMD EPYC, Intel Xeon).", "melt and quench of the insulator on the channel with PET-MAD, 10 runs (206 atoms): 368 to 1,151 s each on 16 vCPUs (AMD EPYC, Intel Xeon).", "r²SCAN relaxation of the stack in our DFT code, 10 runs (206 atoms): 172 to 682 s each on 16 vCPUs (AMD EPYC, Intel Xeon)."]}